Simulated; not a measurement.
{"material": "amorphous SiO₂/largely crystalline HfO₂ with an oxide layer of 50% Ge and 50% Rb, at 3.6×10¹⁴ cations/cm²", "family": "thinner and thicker dipole layers between amorphous silica and largely crystalline hafnia", "design": {"dopant": "Rb", "codopant": "Ge", "share": 50, "cations": 4}, "added_cations_1e14_per_cm2": {"Ge": 1.81, "Rb": 1.81}, "method": "Learned potentials made this structure. NEP89 quenched the two films, and PET-MAD relaxed them, and then, with every mass set to 25 u, melted the middle of the stack at 5000 K, held it at 3200 K for 4.5 ps, cooled it to 1400 K in 9 ps and then to 100 K, and relaxed it. r²SCAN at 500 eV (PAW, Γ point, dipole correction) then relaxed it for up to 12 steps, towards 0.12 eV/Å. Atoms tagged 0 stayed where the potentials put them, and those tagged 2 moved as one body. The undoped stacks' and crystalline oxides' values were calculated beforehand in the DFT code, with the same PAW files. A threshold shift is the vacuum step of a blank, which is the same stack with a layer of HfO₂, less this stack's. The blank's layer has as many cations as this one. What HSE06 adds to the blank is taken from a blank with eight. No cell was tested for whether bonds still join the silica to the hafnia.", "check_against_measurements": "At this dose the method failed its check. With La, Al and Y, mean shifts from the blank were 0.165 V off, where predicting no shift gives 0.166, though the three came out in the measured order. From the stack with no layer, which wasn't the check's zero, they were 0.05 V off. The measured values were interpolated or scaled from other doses, and the other elements and quantities are unchecked at this one. No measured shift was compared for Ge. No measured shift was compared for Rb.", "limits": "There is no silicon channel, gate metal or fixed charge, and the layer was put at the interface by hand. The potentials have no explicit long-range electrostatics. PET-MAD's energies favour large dipoles more than r²SCAN's do, so it probably exaggerates differences between layers. The slab's free faces can set its gap. The melt's height is fixed by an assumed volume for each oxide, which the added thickness mostly repeats.", "note": "This is one small glass. Its step scatters from glass to glass by 0.6 to 1.2 V, depending on the layer, so only the mean of many is a prediction. A state's shares are as the DFT code divides it among the atoms, and another division would give other shares.", "zero_of_the_shifts": "The blank only adds HfO₂ to HfO₂, which should shift nothing, yet its vacuum step lies 0.21 ± 0.05 V from that of the stack with no layer, for an unknown cause. So the zero of these shifts is unsure by about that much, and those from the blank were mostly more negative than the measured ones.", "threshold_shift_of_all_cells_V": {"mean": -0.811, "standard_error": 0.086, "cells": 125, "mean_from_the_stack_with_no_layer": -0.596}, "r2SCAN": {"vacuum_step_hafnia_less_silica_eV": -0.179, "slab_gap_eV": 4.355, "highest_filled_state_shares": {"Si": 0.0, "O": 0.95, "Hf": 0.04, "Ge": 0.0, "Rb": 0.0}, "lowest_empty_state_shares": {"Si": 0.31, "O": 0.67, "Hf": 0.01, "Ge": 0.01, "Rb": 0.01}, "threshold_shift_V": -0.487, "largest_force_left_eV_per_angstrom": 1.293, "dopants": {"Ge": {"effective_coordination_number": 3.92, "oxygen_bond_angstrom": 1.753, "share_of_its_oxygens_on_Si": 0.14, "share_of_its_oxygens_on_Hf": 0.71}, "Rb": {"effective_coordination_number": 7.08, "oxygen_bond_angstrom": 2.976, "share_of_its_oxygens_on_Si": 0.47, "share_of_its_oxygens_on_Hf": 0.53}}, "Si_O_Si_bridges": 47, "oxygens_on_one_Si": 2, "O_O_bonds": 0}, "structure_from_the_learned_potentials": {"cell_angstrom": [10.5, 10.5, 28.0], "elements": "Si O Si O O O O O O Si O O Si O O O Si O O O Si O O O Si O O O O O Si O Si Si Si Si Si Si O O O O O Si Si O O O Si O O Si O Si Si O O Si O Si O O O O Si O O O O O Si O O O O Hf O O O O Hf O O Hf O Hf Hf O O O O O Hf O Hf O Hf O Hf Hf Hf O Hf O Hf O Hf O Hf O O Hf O O Hf O Hf O O O O O O Hf Hf Hf Hf O O O O Hf O O O O O O O O O Hf O O O Ge O O O O Ge Rb Rb", "tags": "110101100111101110000000111110101111000111001001001010011001101110010001122221121222121211112112111212122211222112112211121112211222222211112212111111111", "positions_angstrom": [[0.118, 3.001, 13.653], [1.247, 2.326, 12.622], [9.562, 9.841, 6.523], [10.156, 9.192, 11.729], [8.583, 8.67, 5.915], [1.596, 2.907, 9.905], [3.478, 1.75, 11.539], [3.155, 3.699, 8.078], [9.185, 4.072, 5.818], [2.679, 5.677, 11.286], [3.993, 0.437, 9.409], [9.964, 1.218, 10.715], [8.241, 8.665, 9.348], [2.905, 9.26, 7.81], [3.198, 8.678, 10.563], [5.405, 2.701, 10.013], [2.876, 9.771, 9.375], [1.441, 1.63, 7.513], [7.373, 2.01, 5.997], [2.531, 6.176, 7.528], [7.741, 3.559, 6.449], [5.068, 5.57, 7.807], [2.299, 7.861, 5.587], [6.284, 1.317, 8.269], [4.709, 1.314, 10.574], [2.84, 4.207, 11.911], [9.721, 9.344, 9.219], [9.236, 2.463, 12.923], [5.428, 0.177, 14.391], [8.574, 0.166, 7.539], [6.479, 9.419, 11.348], [7.752, 3.458, 8.104], [4.322, 8.021, 11.535], [6.847, 2.56, 9.198], [9.208, 2.562, 11.286], [10.301, 5.371, 12.053], [7.122, 0.737, 7.012], [2.515, 6.272, 5.91], [0.587, 4.054, 7.533], [5.033, 8.772, 12.815], [7.817, 2.484, 10.486], [3.418, 5.706, 9.872], [2.121, 0.061, 5.609], [1.067, 1.28, 5.944], [8.957, 8.05, 11.856], [4.037, 5.784, 5.433], [10.129, 0.573, 5.61], [1.455, 10.327, 9.919], [3.575, 5.255, 8.362], [0.416, 9.106, 7.034], [9.73, 4.15, 11.089], [7.108, 8.424, 6.613], [9.424, 6.659, 12.564], [5.492, 5.781, 6.247], [1.964, 9.177, 6.484], [7.422, 9.846, 10.073], [5.674, 8.125, 10.65], [1.657, 3.068, 8.25], [7.347, 8.009, 8.173], [2.242, 2.771, 11.42], [8.536, 7.464, 10.392], [6.373, 9.893, 6.454], [0.245, 4.626, 13.43], [3.599, 6.7, 12.16], [10.429, 10.18, 10.42], [0.985, 2.749, 5.235], [1.237, 5.369, 5.362], [1.105, 6.032, 11.296], [6.233, 7.219, 5.981], [6.572, 4.59, 5.921], [0.334, 4.105, 5.932], [7.628, 8.848, 12.418], [7.057, 8.325, 15.171], [2.274, 8.195, 20.944], [0.511, 3.262, 22.759], [4.023, 7.082, 21.231], [5.768, 5.675, 20.745], [0.557, 1.592, 19.07], [4.036, 1.545, 19.097], [7.527, 0.455, 22.696], [5.785, 10.47, 18.685], [4.019, 3.266, 22.758], [0.517, 0.453, 22.702], [4.016, 1.831, 21.233], [8.812, 4.135, 17.382], [0.523, 7.079, 21.238], [9.353, 5.585, 18.587], [7.514, 3.265, 22.755], [5.979, 3.777, 17.656], [9.404, 9.343, 16.963], [0.52, 9.528, 18.979], [2.284, 1.539, 17.148], [9.265, 4.414, 22.332], [9.397, 1.549, 17.137], [5.564, 5.54, 18.565], [2.261, 0.418, 20.747], [9.332, 0.202, 18.621], [0.519, 6.843, 19.112], [7.614, 2.61, 17.229], [2.265, 4.414, 22.333], [2.268, 0.176, 18.639], [5.766, 2.946, 20.938], [0.551, 8.151, 17.504], [4.015, 5.706, 22.699], [0.513, 1.828, 21.23], [4.029, 8.514, 22.759], [7.714, 8.187, 17.105], [7.454, 6.573, 18.838], [5.768, 4.416, 22.327], [7.522, 8.514, 22.757], [5.773, 8.198, 20.936], [3.908, 8.054, 17.291], [0.502, 4.316, 18.662], [9.266, 5.674, 20.752], [2.244, 5.42, 18.579], [3.92, 4.31, 18.939], [9.276, 9.667, 22.328], [9.276, 8.196, 20.944], [2.358, 4.023, 17.017], [2.142, 6.798, 17.087], [7.654, 9.491, 18.778], [0.527, 8.511, 22.765], [9.406, 6.861, 17.046], [3.999, 2.838, 17.493], [0.625, 2.771, 17.253], [7.518, 1.83, 21.226], [5.776, 9.664, 22.328], [5.133, 6.408, 16.901], [3.953, 9.531, 18.831], [5.77, 0.422, 20.745], [7.514, 5.707, 22.704], [7.522, 7.081, 21.232], [4.019, 0.455, 22.701], [2.264, 2.942, 20.947], [9.271, 0.421, 20.741], [2.259, 5.67, 20.749], [2.145, 9.33, 17.022], [5.705, 1.212, 17.076], [3.943, 6.853, 19.114], [4.05, 8.365, 15.259], [0.517, 5.703, 22.709], [2.274, 9.664, 22.333], [7.527, 1.555, 19.046], [9.265, 2.949, 20.939], [5.683, 0.363, 11.461], [5.532, 8.915, 14.57], [0.414, 2.673, 15.173], [4.324, 2.672, 15.396], [5.793, 8.937, 17.333], [7.243, 2.355, 15.267], [5.692, 1.616, 15.283], [3.332, 5.356, 14.752], [2.402, 0.329, 14.506]]}, "structure_after_r2SCAN": {"cell_angstrom": [10.5, 10.5, 28.0], "elements": "Si O Si O O O O O O Si O O Si O O O Si O O O Si O O O Si O O O O O Si O Si Si Si Si Si Si O O O O O Si Si O O O Si O O Si O Si Si O O Si O Si O O O O Si O O O O O Si O O O O Hf O O O O Hf O O Hf O Hf Hf O O O O O Hf O Hf O Hf O Hf Hf Hf O Hf O Hf O Hf O Hf O O Hf O O Hf O Hf O O O O O O Hf Hf Hf Hf O O O O Hf O O O O O O O O O Hf O O O Ge O O O O Ge Rb Rb", "tags": "110101100111101110000000111110101111000111001001001010011001101110010001122221121222121211112112111212122211222112112211121112211222222211112212111111111", "positions_angstrom": [[-0.133, 3.014, 13.64], [1.074, 2.349, 12.649], [9.562, 9.841, 6.523], [10.224, 9.21, 11.712], [8.583, 8.67, 5.915], [1.567, 2.893, 9.908], [3.377, 1.714, 11.569], [3.155, 3.699, 8.078], [9.185, 4.072, 5.818], [2.663, 5.62, 11.305], [4.073, 0.29, 9.563], [9.96, 1.23, 10.667], [8.174, 8.692, 9.373], [2.905, 9.26, 7.81], [3.144, 8.463, 10.408], [5.37, 2.639, 10.053], [2.889, 9.7, 9.389], [1.441, 1.63, 7.513], [7.373, 2.01, 5.997], [2.531, 6.176, 7.528], [7.741, 3.559, 6.449], [5.068, 5.57, 7.807], [2.299, 7.861, 5.587], [6.284, 1.317, 8.269], [4.676, 1.285, 10.706], [2.758, 4.159, 11.954], [9.644, 9.378, 9.249], [9.05, 2.467, 12.822], [4.017, 0.446, 14.596], [8.574, 0.166, 7.539], [6.537, 9.544, 11.477], [7.752, 3.458, 8.104], [3.999, 8.122, 11.77], [6.794, 2.56, 9.19], [9.175, 2.581, 11.21], [10.253, 5.386, 12.016], [7.122, 0.737, 7.012], [2.515, 6.272, 5.91], [0.587, 4.054, 7.533], [3.751, 9.086, 13.038], [7.794, 2.458, 10.427], [3.403, 5.618, 9.887], [2.121, 0.061, 5.609], [1.067, 1.28, 5.944], [8.981, 8.121, 11.889], [4.037, 5.784, 5.433], [10.129, 0.573, 5.61], [1.473, 10.314, 9.891], [3.575, 5.255, 8.362], [0.416, 9.106, 7.034], [9.678, 4.177, 11.033], [7.108, 8.424, 6.613], [9.438, 6.715, 12.558], [5.492, 5.781, 6.247], [1.964, 9.177, 6.484], [7.226, 9.818, 10.026], [5.576, 8.232, 11.338], [1.657, 3.068, 8.25], [7.347, 8.009, 8.173], [2.144, 2.741, 11.47], [8.441, 7.534, 10.463], [6.373, 9.893, 6.454], [0.078, 4.629, 13.417], [3.534, 6.621, 12.211], [10.451, 10.202, 10.398], [0.985, 2.749, 5.235], [1.237, 5.369, 5.362], [1.081, 5.997, 11.28], [6.233, 7.219, 5.981], [6.572, 4.59, 5.921], [0.334, 4.105, 5.932], [7.757, 9.061, 12.484], [5.864, 8.62, 15.2], [1.054, 8.394, 21.042], [-0.709, 3.46, 22.857], [2.803, 7.28, 21.328], [4.548, 5.874, 20.843], [-0.629, 1.791, 19.122], [2.849, 1.772, 19.21], [6.307, 0.654, 22.794], [4.548, 10.814, 18.754], [2.799, 3.464, 22.855], [-0.703, 0.652, 22.8], [2.796, 2.029, 21.33], [7.245, 4.532, 17.589], [-0.697, 7.277, 21.335], [8.11, 5.832, 18.703], [6.295, 3.463, 22.853], [4.696, 4.085, 17.682], [8.112, 9.572, 17.092], [-0.741, 9.753, 19.067], [1.171, 1.711, 17.272], [8.045, 4.613, 22.43], [8.191, 1.904, 17.201], [4.428, 5.775, 18.735], [1.041, 0.617, 20.845], [8.07, 0.435, 18.663], [-0.673, 7.058, 19.198], [6.354, 2.871, 17.274], [1.045, 4.612, 22.43], [1.05, 0.37, 18.763], [4.547, 3.145, 21.035], [-0.717, 8.378, 17.609], [2.795, 5.904, 22.796], [-0.707, 2.027, 21.328], [2.809, 8.712, 22.857], [6.291, 8.363, 17.227], [6.275, 6.856, 19.134], [4.548, 4.614, 22.424], [6.302, 8.713, 22.855], [4.553, 8.397, 21.033], [2.75, 8.332, 17.46], [-0.777, 4.531, 18.573], [8.046, 5.873, 20.849], [0.998, 5.637, 18.65], [2.704, 4.574, 19.022], [8.056, 9.865, 22.426], [8.056, 8.395, 21.042], [1.175, 4.254, 17.09], [0.994, 7.029, 17.19], [6.338, 9.719, 18.842], [-0.692, 8.71, 22.862], [8.121, 7.118, 17.176], [2.817, 3.096, 17.6], [-0.445, 2.911, 17.276], [6.298, 2.029, 21.324], [4.556, 9.862, 22.425], [4.527, 7.029, 17.19], [2.772, 9.743, 18.977], [4.55, 0.62, 20.843], [6.294, 5.906, 22.802], [6.303, 7.28, 21.329], [2.799, 0.654, 22.798], [1.044, 3.141, 21.045], [8.051, 0.62, 20.838], [1.039, 5.869, 20.847], [0.937, 9.535, 17.169], [4.474, 1.615, 17.17], [2.764, 7.048, 19.161], [2.845, 8.439, 15.405], [-0.703, 5.902, 22.807], [1.054, 9.863, 22.43], [6.297, 1.79, 19.102], [8.045, 3.147, 21.037], [5.698, 0.432, 11.686], [4.283, 9.197, 14.773], [-0.24, 2.667, 15.173], [3.077, 3.012, 15.474], [4.5, 9.529, 17.188], [5.993, 2.61, 15.293], [4.409, 1.928, 15.352], [2.521, 5.66, 14.892], [1.145, 0.07, 14.561]]}, "run_times": ["melt and quench of 2 cells with the learned potential PET-MAD, 64 runs (153 atoms): 1,929 to 5,661 s each on 4 vCPUs (AMD EPYC, Intel Xeon).", "r²SCAN relaxation, 128 runs (153 atoms): 96 to 841 s each on 16 vCPUs (AMD EPYC, Intel Xeon).", "HSE06 single point, 4 runs (153 atoms): 446 to 728 s each on 16 vCPUs (AMD EPYC, Intel Xeon)."]}